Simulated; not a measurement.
{"material": "amorphous SiO₂/largely crystalline HfO₂ with an oxide layer of 50% Cs and 50% Te", "family": "dipole layers between amorphous silica and largely crystalline hafnia", "design": {"dopant": "Te", "codopant": "Cs", "share": 50}, "added_cations_1e14_per_cm2": {"Cs": 3.63, "Te": 3.63}, "method": "Learned potentials made this structure. NEP89 quenched the two films, and PET-MAD relaxed them, and then, with every mass set to 25 u, melted the middle of the stack at 5000 K, held it at 3200 K for 4.5 ps, cooled it to 1400 K in 9 ps and then to 100 K, and relaxed it. r²SCAN at 500 eV (PAW, Γ point, dipole correction) then relaxed it for up to 12 steps, towards 0.12 eV/Å. Atoms tagged 0 stayed where the potentials put them, and those tagged 2 moved as one body. The undoped stacks' and crystalline oxides' values were calculated beforehand in the DFT code, with the same PAW files. A threshold shift is the vacuum step of a blank, which is the same stack with a layer of HfO₂, less this stack's.", "check_against_measurements": "This method missed its check: for six elements, differences between mean shifts were 0.32 V off, where 0.25 was allowed and predicting no change gives 0.44. That supports a large change's direction, and not its size. The other quantities are unchecked. No measured shift was compared for Cs. No measured shift was compared for Te.", "limits": "There is no silicon channel, gate metal or fixed charge, and the layer was put at the interface by hand. The potentials have no explicit long-range electrostatics. PET-MAD's energies favour large dipoles more than r²SCAN's do, so it probably exaggerates differences between layers. The slab's free faces can set its gap. The melt's height is fixed by an assumed volume for each oxide, which the added thickness mostly repeats.", "note": "This is one small glass. Its step scatters from glass to glass by 0.6 to 1.2 V, depending on the layer, so only the mean of many is a prediction. A state's shares are as the DFT code divides it among the atoms, and another division would give other shares.", "zero_of_the_shifts": "The blank only adds HfO₂ to HfO₂, which should shift nothing, yet its vacuum step lies 0.26 ± 0.05 V from that of the stack with no layer, for an unknown cause. So the zero of these shifts is unsure by about that much, and those from the blank were mostly more negative than the measured ones.", "threshold_shift_of_all_cells_V": {"mean": -1.445, "standard_error": 0.093, "cells": 127, "mean_from_the_stack_with_no_layer": -1.183}, "r2SCAN": {"vacuum_step_hafnia_less_silica_eV": 0.003, "slab_gap_eV": 3.072, "highest_filled_state_shares": {"O": 0.77, "Si": 0.0, "Hf": 0.05, "Cs": 0.01, "Te": 0.17}, "lowest_empty_state_shares": {"O": 0.43, "Si": 0.0, "Hf": 0.05, "Cs": 0.08, "Te": 0.45}, "threshold_shift_V": -1.001, "largest_force_left_eV_per_angstrom": 0.079, "dopants": {"Cs": {"effective_coordination_number": 5.3, "oxygen_bond_angstrom": 3.054, "share_of_its_oxygens_on_Si": 0.14, "share_of_its_oxygens_on_Hf": 0.76}, "Te": {"effective_coordination_number": 3.36, "oxygen_bond_angstrom": 1.936, "share_of_its_oxygens_on_Si": 0.07, "share_of_its_oxygens_on_Hf": 0.79}}, "Si_O_Si_bridges": 48, "oxygens_on_one_Si": 1, "O_O_bonds": 0}, "structure_from_the_learned_potentials": {"cell_angstrom": [10.5, 10.5, 30.0], "elements": "O O Si Si Si Si O Si O O O Si O O O O O O O O Si Si Si Si O O O O O O O Si O O O O O O Si O Si O O O Si Si Si Si O O Si Si Si O O O Si O O O O O O Si Si Si O O O O O O Hf O O O Hf O Hf O O Hf Hf O Hf O O O O Hf O Hf Hf O O O O O O O O O O O O O O O O Hf O O Hf Hf O Hf O O O O Hf Hf Hf O Hf Hf Hf Hf O O O O O O Hf O O O O Hf Hf O O Hf O O O Cs O Cs Cs O Cs O Te O Te Te Te O O O", "tags": "010000111110011101010010010000100010011011011011111011111011000100110000112111222221222122211122112221212111111212222112121212211211222112112121111111111111111111", "positions_angstrom": [[1.488, 1.186, 6.806], [3.655, 1.506, 9.703], [5.208, 3.607, 6.151], [2.001, 6.512, 8.372], [0.108, 1.765, 7.501], [2.524, 10.424, 6.581], [0.322, 3.941, 10.908], [8.151, 1.224, 11.624], [3.655, 3.29, 11.642], [3.955, 0.602, 12.155], [7.049, 2.383, 11.959], [10.142, 4.735, 7.801], [2.964, 9.984, 8.099], [9.764, 9.042, 10.237], [4.742, 9.66, 10.123], [8.019, 0.072, 12.728], [0.076, 7.246, 5.007], [8.929, 8.018, 12.581], [6.92, 10.474, 6.019], [5.754, 9.198, 12.694], [5.449, 0.636, 6.353], [6.545, 5.991, 6.292], [4.208, 4.795, 11.414], [3.738, 6.014, 6.016], [5.057, 3.62, 7.767], [6.624, 3.834, 9.807], [7.717, 6.801, 5.536], [5.443, 2.107, 5.674], [2.614, 6.814, 5.183], [1.752, 9.341, 5.649], [2.298, 7.146, 9.816], [5.653, 4.68, 8.83], [9.348, 0.839, 6.992], [1.266, 7.563, 7.375], [7.318, 8.745, 10.894], [9.539, 5.99, 6.98], [3.376, 6.123, 7.6], [3.368, 8.488, 11.949], [9.537, 4.874, 10.523], [9.103, 8.836, 6.122], [4.525, 9.602, 11.744], [0.228, 1.828, 9.146], [10.342, 3.314, 7.021], [9.631, 1.855, 11.674], [6.894, 3.887, 11.39], [9.23, 7.217, 5.936], [3.259, 1.768, 11.249], [7.447, 9.003, 12.647], [4.492, 5.199, 9.861], [9.122, 4.448, 9.028], [0.341, 2.303, 10.704], [4.172, 0.146, 8.978], [2.447, 7.287, 11.423], [8.328, 4.621, 11.589], [9.821, 6.44, 10.558], [0.968, 7.659, 12.0], [9.974, 7.853, 11.346], [7.96, 9.428, 8.216], [1.656, 1.681, 11.385], [7.996, 0.632, 10.13], [6.523, 4.466, 5.725], [3.907, 4.44, 5.588], [3.986, 0.092, 5.833], [8.222, 9.541, 9.817], [1.427, 7.761, 5.759], [8.323, 10.082, 6.79], [5.702, 4.733, 12.125], [3.141, 5.888, 11.986], [5.176, 6.732, 5.825], [1.083, 5.178, 8.412], [6.45, 5.825, 7.943], [5.37, 0.556, 7.972], [7.575, 1.815, 20.859], [7.467, 8.714, 14.388], [7.523, 4.286, 23.171], [7.401, 5.694, 19.335], [5.792, 9.632, 19.889], [9.225, 5.732, 21.241], [7.524, 8.067, 24.55], [0.528, 6.82, 22.968], [4.023, 4.292, 23.18], [5.774, 5.402, 23.454], [4.022, 8.07, 24.555], [0.746, 3.01, 19.214], [5.774, 0.158, 23.462], [0.524, 4.291, 23.18], [9.273, 1.521, 24.942], [4.082, 3.202, 19.266], [2.272, 1.526, 24.95], [4.023, 2.822, 24.574], [5.774, 1.523, 24.94], [0.403, 7.072, 20.818], [7.516, 7.087, 20.896], [2.305, 2.946, 21.137], [2.274, 9.218, 24.986], [2.273, 3.97, 24.993], [4.087, 5.695, 19.389], [1.474, 6.487, 15.607], [9.27, 3.966, 24.992], [0.526, 9.545, 23.17], [4.016, 1.572, 22.987], [5.732, 8.176, 21.274], [2.272, 6.775, 24.933], [8.606, 10.075, 16.845], [7.522, 1.568, 22.985], [9.275, 2.877, 20.942], [7.449, 0.439, 19.364], [5.781, 5.67, 21.343], [5.819, 2.951, 21.142], [5.698, 4.407, 19.774], [4.327, 5.699, 15.932], [4.011, 6.821, 22.969], [9.146, 9.617, 19.566], [0.525, 8.068, 24.555], [5.776, 9.214, 24.982], [2.274, 0.164, 23.468], [7.524, 9.541, 23.164], [4.216, 8.486, 19.255], [9.258, 0.407, 21.26], [4.022, 9.545, 23.17], [2.515, 9.765, 19.289], [0.523, 2.821, 24.574], [4.017, 1.834, 20.883], [9.275, 6.771, 24.922], [0.56, 1.731, 20.766], [9.273, 5.402, 23.454], [2.273, 5.408, 23.459], [3.926, 7.088, 20.816], [5.793, 0.445, 21.406], [5.776, 3.968, 24.992], [7.398, 3.215, 19.083], [2.106, 8.204, 20.631], [5.772, 6.774, 24.92], [0.525, 1.573, 22.987], [7.523, 2.819, 24.57], [2.288, 5.69, 21.308], [2.343, 0.408, 21.167], [9.272, 9.211, 24.98], [2.93, 10.442, 17.254], [0.308, 6.633, 17.466], [9.275, 0.158, 23.463], [4.226, 0.485, 19.385], [7.522, 6.814, 22.966], [2.306, 4.349, 19.607], [0.748, 5.754, 19.323], [10.134, 7.916, 18.915], [9.224, 8.305, 21.168], [0.494, 1.808, 16.664], [9.4, 5.143, 17.391], [9.396, 5.367, 14.207], [6.518, 7.159, 16.79], [9.521, 7.586, 16.087], [6.016, 1.306, 16.737], [1.867, 8.165, 17.713], [2.589, 8.949, 16.12], [7.381, 8.442, 19.329], [9.201, 9.263, 15.26], [9.032, 4.444, 19.314], [2.674, 4.996, 15.691], [1.069, 9.63, 15.328], [2.022, 4.702, 17.445], [0.513, 0.134, 19.302]]}, "structure_after_r2SCAN": {"cell_angstrom": [10.5, 10.5, 30.0], "elements": "O O Si Si Si Si O Si O O O Si O O O O O O O O Si Si Si Si O O O O O O O Si O O O O O O Si O Si O O O Si Si Si Si O O Si Si Si O O O Si O O O O O O Si Si Si O O O O O O Hf O O O Hf O Hf O O Hf Hf O Hf O O O O Hf O Hf Hf O O O O O O O O O O O O O O O O Hf O O Hf Hf O Hf O O O O Hf Hf Hf O Hf Hf Hf Hf O O O O O O Hf O O O O Hf Hf O O Hf O O O Cs O Cs Cs O Cs O Te O Te Te Te O O O", "tags": "010000111110011101010010010000100010011011011011111011111011000100110000112111222221222122211122112221212111111212222112121212211211222112112121111111111111111111", "positions_angstrom": [[1.488, 1.186, 6.806], [3.644, 1.507, 9.692], [5.208, 3.607, 6.151], [2.001, 6.512, 8.372], [0.108, 1.765, 7.501], [2.524, 10.424, 6.581], [0.3, 3.952, 10.888], [8.137, 1.224, 11.602], [3.66, 3.298, 11.626], [3.944, 0.615, 12.143], [7.046, 2.389, 11.963], [10.142, 4.735, 7.801], [2.964, 9.984, 8.099], [9.757, 9.061, 10.233], [4.734, 9.664, 10.118], [8.015, 0.057, 12.682], [0.076, 7.246, 5.007], [8.908, 7.996, 12.541], [6.92, 10.474, 6.019], [5.74, 9.193, 12.658], [5.449, 0.636, 6.353], [6.545, 5.991, 6.292], [4.21, 4.808, 11.408], [3.738, 6.014, 6.016], [5.057, 3.62, 7.767], [6.608, 3.804, 9.792], [7.717, 6.801, 5.536], [5.443, 2.107, 5.674], [2.614, 6.814, 5.183], [1.752, 9.341, 5.649], [2.306, 7.152, 9.806], [5.653, 4.68, 8.83], [9.348, 0.839, 6.992], [1.266, 7.563, 7.375], [7.3, 8.738, 10.868], [9.539, 5.99, 6.98], [3.376, 6.123, 7.6], [3.345, 8.502, 11.935], [9.523, 4.89, 10.494], [9.103, 8.836, 6.122], [4.507, 9.607, 11.734], [0.226, 1.826, 9.141], [10.342, 3.314, 7.021], [9.618, 1.858, 11.656], [6.88, 3.884, 11.371], [9.23, 7.217, 5.936], [3.253, 1.781, 11.235], [7.433, 8.988, 12.627], [4.495, 5.205, 9.853], [9.106, 4.446, 9.006], [0.331, 2.315, 10.695], [4.172, 0.146, 8.978], [2.435, 7.291, 11.418], [8.302, 4.636, 11.534], [9.807, 6.454, 10.504], [0.954, 7.655, 11.968], [9.965, 7.851, 11.325], [7.96, 9.428, 8.216], [1.649, 1.711, 11.386], [7.973, 0.641, 10.106], [6.523, 4.466, 5.725], [3.907, 4.44, 5.588], [3.986, 0.092, 5.833], [8.214, 9.545, 9.815], [1.427, 7.761, 5.759], [8.323, 10.082, 6.79], [5.704, 4.74, 12.106], [3.133, 5.892, 11.969], [5.176, 6.732, 5.825], [1.083, 5.178, 8.412], [6.45, 5.825, 7.943], [5.37, 0.556, 7.972], [7.629, 1.613, 20.456], [7.462, 8.694, 14.336], [7.572, 4.102, 22.757], [7.452, 5.499, 18.926], [5.839, 9.434, 19.494], [9.276, 5.552, 20.828], [7.572, 7.883, 24.136], [0.577, 6.637, 22.554], [4.072, 4.108, 22.766], [5.823, 5.219, 23.04], [4.07, 7.886, 24.142], [0.865, 2.769, 18.787], [5.822, -0.025, 23.048], [0.572, 4.107, 22.766], [9.322, 1.337, 24.529], [4.136, 2.998, 18.852], [2.321, 1.342, 24.536], [4.072, 2.638, 24.16], [5.822, 1.339, 24.526], [0.447, 6.885, 20.421], [7.589, 6.916, 20.489], [2.364, 2.765, 20.76], [2.322, 9.034, 24.573], [2.322, 3.787, 24.579], [4.15, 5.505, 18.958], [1.525, 6.253, 15.173], [9.318, 3.783, 24.578], [0.575, 9.361, 22.756], [4.064, 1.389, 22.573], [5.787, 7.992, 20.871], [2.321, 6.592, 24.52], [8.872, 9.814, 16.823], [7.571, 1.385, 22.571], [9.323, 2.683, 20.519], [7.455, 0.259, 18.958], [5.814, 5.49, 20.928], [5.868, 2.769, 20.739], [5.743, 4.22, 19.386], [4.354, 5.33, 15.329], [4.06, 6.637, 22.556], [9.186, 9.437, 19.062], [0.574, 7.884, 24.141], [5.824, 9.03, 24.568], [2.322, -0.02, 23.054], [7.572, 9.357, 22.75], [4.267, 8.288, 18.838], [9.301, 0.215, 20.811], [4.07, 9.362, 22.756], [2.554, 9.575, 18.919], [0.572, 2.638, 24.161], [4.068, 1.644, 20.485], [9.323, 6.587, 24.508], [0.6, 1.534, 20.353], [9.322, 5.218, 23.04], [2.322, 5.224, 23.045], [3.987, 6.887, 20.403], [5.831, 0.264, 20.994], [5.825, 3.784, 24.579], [7.428, 3.029, 18.649], [2.161, 8.015, 20.222], [5.82, 6.59, 24.507], [0.574, 1.389, 22.574], [7.572, 2.636, 24.157], [2.357, 5.504, 20.897], [2.392, 0.217, 20.763], [9.321, 9.028, 24.566], [2.977, 10.239, 16.823], [0.423, 6.419, 17.115], [9.324, -0.026, 23.049], [4.259, 0.287, 18.985], [7.57, 6.631, 22.552], [2.364, 4.134, 19.221], [0.819, 5.545, 18.926], [10.214, 7.703, 18.508], [9.275, 8.119, 20.724], [0.566, 1.632, 16.284], [9.444, 4.949, 16.996], [9.37, 5.091, 14.133], [6.365, 6.935, 16.458], [9.584, 7.383, 15.746], [5.737, 1.296, 16.514], [1.94, 7.944, 17.286], [2.656, 8.743, 15.724], [7.417, 8.24, 18.906], [9.287, 9.116, 15.131], [9.048, 4.245, 18.86], [2.651, 4.726, 15.242], [1.127, 9.386, 14.932], [2.1, 4.531, 17.028], [0.586, -0.068, 18.883]]}, "run_times": ["melt and quench of 2 cells with the learned potential PET-MAD, 64 runs (162 atoms): 2,031 to 5,428 s each on 4 vCPUs (AMD EPYC, Intel Xeon).", "r²SCAN relaxation, 127 runs (162 atoms): 138 to 1,164 s each on 16 vCPUs (AMD EPYC, Intel Xeon).", "HSE06 single point, 4 runs (162 atoms): 661 to 1,314 s each on 16 vCPUs (AMD EPYC, Intel Xeon)."]}